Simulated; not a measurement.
{"material": "amorphous Ba₀.₇Sr₀.₃O₁ on GaN", "family": "amorphous insulators on GaN and silicon carbide", "design": {"channel": "GaN", "host": "Ba", "guest": "Sr", "share": 0.3, "nitrogen": 0}, "what": "one cell of amorphous Ba₀.₇Sr₀.₃O₁", "formula": "Ba32Sr14O46", "method": "Quenched from the melt with the learned potential PET-MAD, which also gave the vibrations, and relaxed with its cell in r²SCAN (our DFT code). The gap with vibrations is from one snapshot, so its difference from the gap at rest is noisy. A gap is at Γ. It passes over one filled level for every 20 anions, and up to as many empty ones that are spread over fewer than ten atoms. Our DFT code is version 0.2.0, and VASP is version 6.6.1, in our patched build r10. PET-MAD gives forces in two ways, as the gradient of its energy and by a quicker direct prediction, which needn't agree with it. This cell was quenched with the gradient, and the glasses in the method's own check against measurements with the direct forces. The optical permittivity is from r²SCAN in VASP.", "check_against_measurements": {"summary": "Barriers for holes were compared with 18 photoemission values from three groups, mostly of simple oxides on GaN. A change of insulator within one group's values was 0.63 eV off, against 1.03 eV for predicting no change, but among the metal oxides alone it was hardly better than predicting no change. Barriers for electrons failed the same check (1.6 eV off, no better than no change), and oxynitrides, the interface's own dipole and the other properties are unchecked.", "properties": {"barrier for holes": {"bar": "missed, with an error in a change of 0.63 eV, where 0.5 was allowed and predicting no change gives 1.03", "least_change_taken_as_resolved": "0.65 eV"}}, "failed": {"barrier for electrons": "an error in a change of 1.63 eV, against a bar of 0.50 and 1.60 for predicting no change"}}, "known_limit": "Against 12 measured cases on GaN and SiC, ten of this method's conduction edges were within about 0.8 eV, as often high as low. MgO's was about 3 eV too low, and that of an oxide of Al and Ti 1.5 eV too high. So a change in the barrier for electrons between insulators was no better than predicting none.", "caveats": ["By our own rule, a cell is partly crystallised if its cations' strongest Bragg peak is over half a perfect crystal's. Glassy ones have 0.15 to 0.4 of it, and some lie between.", "The hybrid's gaps of these glasses can miss those of real films by about 2 eV either way. Silica's is 9.9 eV against a measured 8.9 (Afanas'ev and Stesmans, 2000), and MgO's barriers on GaN are 2.3 eV for holes and 0.1 for electrons, against a measured 1.2 and 2.8 (Supardan and colleagues, 2019)."], "quench_ps": 14.1, "partly_crystallised": false, "density_g_cm3": 5.112, "optical_permittivity_zz": 3.687, "gap_ev": {"r2scan": 2.573, "hse06": 3.465, "dielectric_dependent_pbe0": 4.357, "dielectric_dependent_pbe0_with_vibrations": 4.175}, "cations": {"Ba": {"anions_around": 4.938, "median_bond_angstrom": 2.663}, "Sr": {"anions_around": 4.714, "median_bond_angstrom": 2.478}}, "largest_force_left_ev_angstrom": 0.04, "structure_from_learned_potential": {"lattice_angstrom": [[12.831, 0.0, 0.0], [0.0, 12.831, 0.0], [0.0, 0.0, 12.831]], "sites_fractional": [["Sr", 0.5161, 0.2764, 0.3772], ["Ba", 0.051, 0.3748, 0.6048], ["Sr", 0.3465, 0.3104, 0.1389], ["O", 0.6886, 0.2803, 0.444], ["Ba", 0.4799, 0.098, 0.6628], ["Sr", 0.7762, 0.9063, 0.1579], ["O", 0.4238, 0.7645, 0.1096], ["O", 0.9006, 0.0293, 0.8034], ["Ba", 0.0274, 0.8767, 0.328], ["Sr", 0.0848, 0.0657, 0.0703], ["Ba", 0.4134, 0.5727, 0.6046], ["Ba", 0.8038, 0.5695, 0.0049], ["O", 0.2836, 0.2894, 0.3351], ["O", 0.4315, 0.1352, 0.476], ["Ba", 0.809, 0.6548, 0.2838], ["Ba", 0.1428, 0.6574, 0.5078], ["O", 0.5996, 0.9503, 0.5691], ["Ba", 0.0293, 0.786, 0.0358], ["O", 0.2089, 0.9364, 0.9788], ["O", 0.6927, 0.9356, 0.993], ["O", 0.1329, 0.2026, 0.5758], ["Sr", 0.5697, 0.4656, 0.1475], ["Ba", 0.5728, 0.1159, 0.1077], ["Sr", 0.8402, 0.0953, 0.9706], ["O", 0.1525, 0.7389, 0.6818], ["Ba", 0.4725, 0.7216, 0.2995], ["Ba", 0.8139, 0.6184, 0.6893], ["O", 0.7348, 0.473, 0.8287], ["O", 0.1258, 0.7653, 0.2116], ["Sr", 0.0419, 0.0991, 0.4578], ["O", 0.8761, 0.0023, 0.4998], ["Ba", 0.7896, 0.2799, 0.1685], ["Ba", 0.5611, 0.9888, 0.3824], ["O", 0.9393, 0.7344, 0.4797], ["Ba", 0.9993, 0.8665, 0.6333], ["O", 0.7565, 0.4781, 0.2076], ["O", 0.8556, 0.7296, 0.1237], ["Ba", 0.3114, 0.8827, 0.5262], ["O", 0.0382, 0.4001, 0.8035], ["O", 0.9592, 0.2197, 0.073], ["O", 0.3326, 0.2177, 0.7257], ["O", 0.3977, 0.9051, 0.3377], ["Ba", 0.8452, 0.3289, 0.7793], ["Ba", 0.6234, 0.3836, 0.6128], ["Sr", 0.0757, 0.3254, 0.9752], ["O", 0.7085, 0.0714, 0.2425], ["O", 0.6739, 0.7984, 0.3101], ["Sr", 0.8345, 0.8628, 0.8764], ["Sr", 0.5783, 0.5795, 0.8204], ["Ba", 0.2859, 0.8124, 0.8325], ["O", 0.4671, 0.4512, 0.7537], ["Ba", 0.2986, 0.0905, 0.321], ["Ba", 0.7607, 0.8283, 0.4945], ["O", 0.7104, 0.228, 0.0042], ["O", 0.9146, 0.6865, 0.8686], ["Sr", 0.3053, 0.2798, 0.5419], ["O", 0.8465, 0.4321, 0.6098], ["O", 0.6194, 0.6391, 0.6422], ["O", 0.1264, 0.9284, 0.4925], ["Ba", 0.0825, 0.5985, 0.8136], ["Ba", 0.0841, 0.2722, 0.2556], ["O", 0.1035, 0.0671, 0.2694], ["O", 0.332, 0.9665, 0.7197], ["Ba", 0.3151, 0.4798, 0.3711], ["Ba", 0.3048, 0.3738, 0.8265], ["Ba", 0.3947, 0.5925, 0.0014], ["Ba", 0.5883, 0.3221, 0.8876], ["O", 0.4241, 0.3861, 0.9867], ["Ba", 0.2871, 0.8822, 0.1583], ["O", 0.9313, 0.2552, 0.3814], ["O", 0.5393, 0.289, 0.1953], ["O", 0.6576, 0.2221, 0.7235], ["Ba", 0.7659, 0.054, 0.6689], ["O", 0.9346, 0.9547, 0.0607], ["O", 0.2126, 0.4736, 0.5629], ["Ba", 0.1862, 0.5838, 0.1507], ["O", 0.3341, 0.6872, 0.4583], ["O", 0.1643, 0.3943, 0.1241], ["O", 0.3961, 0.5339, 0.1995], ["Sr", 0.5705, 0.7888, 0.004], ["O", 0.183, 0.1864, 0.9315], ["Ba", 0.1714, 0.1026, 0.7382], ["O", 0.3621, 0.107, 0.132], ["O", 0.1955, 0.6372, 0.965], ["Ba", 0.8229, 0.4086, 0.417], ["O", 0.6107, 0.6014, 0.0103], ["O", 0.4568, 0.4158, 0.4884], ["Sr", 0.5844, 0.8147, 0.6975], ["O", 0.7713, 0.832, 0.704], ["Sr", 0.7904, 0.1338, 0.3958], ["Ba", 0.3351, 0.0799, 0.9399], ["O", 0.4808, 0.7449, 0.8434]]}, "structure_after_r2scan": {"lattice_angstrom": [[12.711, -0.359, 0.564], [-0.359, 12.867, -0.222], [0.564, -0.222, 12.664]], "sites_fractional": [["Sr", 0.5408, 0.2816, 0.3432], ["Ba", 0.0777, 0.3364, 0.631], ["Sr", 0.3731, 0.2689, 0.1126], ["O", 0.723, 0.3216, 0.3887], ["Ba", 0.4936, 0.0892, 0.6484], ["Sr", 0.7719, 0.9238, 0.1578], ["O", 0.3703, 0.7608, 0.1192], ["O", 0.9589, 0.1117, 0.7194], ["Ba", 0.0231, 0.8841, 0.3714], ["Sr", 0.0792, 0.0737, 0.0869], ["Ba", 0.4083, 0.5716, 0.5919], ["Ba", 0.7914, 0.5766, 0.9684], ["O", 0.2989, 0.266, 0.2906], ["O", 0.464, 0.1541, 0.4728], ["Ba", 0.8142, 0.6672, 0.2419], ["Ba", 0.1076, 0.6068, 0.5241], ["O", 0.5978, 0.9329, 0.569], ["Ba", 0.0239, 0.7956, 0.0276], ["O", 0.1891, 0.9382, 0.9873], ["O", 0.6617, 0.9227, 0.011], ["O", 0.1921, 0.192, 0.552], ["Sr", 0.5592, 0.4786, 0.1166], ["Ba", 0.6114, 0.1072, 0.0693], ["Sr", 0.9159, 0.1477, 0.9256], ["O", 0.1623, 0.7257, 0.6859], ["Ba", 0.4419, 0.7163, 0.2921], ["Ba", 0.8135, 0.627, 0.6805], ["O", 0.7118, 0.4639, 0.7972], ["O", 0.0193, 0.746, 0.2231], ["Sr", 0.0152, 0.0998, 0.5245], ["O", 0.8577, 0.997, 0.4825], ["Ba", 0.7771, 0.3074, 0.1567], ["Ba", 0.5609, 0.977, 0.3748], ["O", 0.9415, 0.731, 0.5247], ["Ba", 0.9982, 0.8401, 0.6769], ["O", 0.7589, 0.4993, 0.1478], ["O", 0.8287, 0.7532, 0.0738], ["Ba", 0.293, 0.8444, 0.5391], ["O", 0.0257, 0.3654, 0.8398], ["O", 0.9707, 0.2345, 0.1037], ["O", 0.34, 0.1989, 0.7486], ["O", 0.3753, 0.9069, 0.3497], ["Ba", 0.8414, 0.3276, 0.759], ["Ba", 0.6308, 0.3949, 0.581], ["Sr", 0.0829, 0.3606, 0.0108], ["O", 0.6971, 0.0859, 0.2466], ["O", 0.684, 0.8138, 0.306], ["Sr", 0.8099, 0.853, 0.9098], ["Sr", 0.55, 0.5584, 0.8161], ["Ba", 0.2735, 0.8044, 0.8371], ["O", 0.4642, 0.4185, 0.7109], ["Ba", 0.2823, 0.0965, 0.3909], ["Ba", 0.7516, 0.8198, 0.4924], ["O", 0.7535, 0.2282, 0.9383], ["O", 0.9336, 0.6996, 0.8414], ["Sr", 0.3579, 0.299, 0.5798], ["O", 0.9358, 0.475, 0.6134], ["O", 0.6145, 0.6396, 0.6382], ["O", 0.1294, 0.9476, 0.5381], ["Ba", 0.0789, 0.5691, 0.8118], ["Ba", 0.0919, 0.2592, 0.2794], ["O", 0.1133, 0.0432, 0.2702], ["O", 0.338, 0.9465, 0.723], ["Ba", 0.3041, 0.4518, 0.362], ["Ba", 0.3022, 0.3667, 0.8346], ["Ba", 0.351, 0.5858, 0.0179], ["Ba", 0.5869, 0.3017, 0.8618], ["O", 0.4404, 0.4084, 0.9675], ["Ba", 0.2964, 0.9329, 0.1653], ["O", 0.9558, 0.248, 0.4382], ["O", 0.5639, 0.2968, 0.1515], ["O", 0.664, 0.2178, 0.6797], ["Ba", 0.7699, 0.0431, 0.6757], ["O", 0.9265, 0.9782, 0.0082], ["O", 0.2325, 0.4559, 0.6257], ["Ba", 0.1482, 0.6113, 0.2094], ["O", 0.2996, 0.6582, 0.4383], ["O", 0.0875, 0.4666, 0.3305], ["O", 0.3899, 0.5354, 0.2005], ["Sr", 0.5334, 0.7845, 0.0058], ["O", 0.212, 0.2261, 0.0041], ["Ba", 0.1807, 0.0752, 0.7059], ["O", 0.4134, 0.0828, 0.079], ["O", 0.1478, 0.5523, 0.0034], ["Ba", 0.8979, 0.4286, 0.4225], ["O", 0.6004, 0.618, 0.9905], ["O", 0.4693, 0.42, 0.4649], ["Sr", 0.5755, 0.8083, 0.7098], ["O", 0.7642, 0.8473, 0.7262], ["Sr", 0.7906, 0.1521, 0.3964], ["Ba", 0.3239, 0.0781, 0.9157], ["O", 0.4494, 0.7232, 0.8437]]}, "run_times": ["r²SCAN and HSE06 on the channel's crystal in our DFT code (4 atoms): 11 s on 16 vCPUs (Intel Xeon).", "melt and quench of the insulator on the channel with PET-MAD, 10 runs (277 atoms): 1,008 to 3,112 s each on 16 vCPUs (AMD EPYC).", "r²SCAN relaxation of the stack in our DFT code, 10 runs (367 atoms): 576 to 1,759 s each on 16 vCPUs (AMD EPYC, Intel Xeon).", "melt, quench and vibrations of the glass with PET-MAD, on its energy's gradient, 6 runs (92 atoms): 1,599 to 2,182 s each on 4 vCPUs (Intel Xeon).", "r²SCAN relaxation of the glass in our DFT code, 6 runs (92 atoms): 486 to 1,267 s each on 16 vCPUs (AMD EPYC, Intel Xeon).", "levels of the glass in our DFT code, once with HSE06 and twice with dielectric-dependent PBE0, 6 runs (92 atoms): 263 to 602 s each on 16 vCPUs (AMD EPYC, Intel Xeon)."]}